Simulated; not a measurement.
{"formula": "LaHfZrN3", "space_group": "P2_1/m", "property": "orbital make-up of the electronic states", "method": {"name": "r²SCAN, with Löwdin's projections of the states", "program": "our DFT code", "known_error": "In our tests on 61 crystals, our DFT code and VASP agreed within 0.05 eV on a centre and 1 point on a share nine times in ten, but another choice of orbitals often changes a share by 10 to 60% of itself, and typically moves a centre by 0.1 eV, or by 0.3 for an early metal's d and 0.7 for a metal's p."}, "notes": ["Our DFT code projects the states on free atoms' orbitals, made orthogonal by Löwdin's method, and our own script averages over energy, so counts and shares are approximate.", "A shell's centre is the mean energy of the middle 80% of its filled states, over all its element's atoms, and its marks are the means around their 10% and 90% points. Its count includes its share of the bonds, so a formally empty shell has one too.", "What a shell has below the lowest energy that is counted, as in the 2s bands of N, O and F, is left out, so its count can be short.", "Energies are from the Fermi level, and states are counted down to −12 eV. A shell may have gaps between its marks, so its centre is a mean and needn't be a level. Weight in a distant band can pull a mark far out, and the centre too.", "Densities of states are of both spins, and are converged to about 5%, except beside narrow peaks and in dips. Those at the Fermi level are averaged over about 0.1 eV, so beside a steep edge they take in its tail.", "The rest of the states lies in shells that aren't named, such as most elements' outer s, or in no orbital, as between the atoms. Most metals' empty p shells aren't projected on, so their neighbours' counts and shares take in part of that weight.", "The d shell of La is wide enough to take in part of the neighbours' states, so its weight in the filled states and at the Fermi level can be too high.", "The f shell of La is empty in the free atom, so its count is mixed in from other states, and its weight in the filled states and at the Fermi level depends much on the projection.", "These states are calculated without spin–orbit coupling, which would split Hf 5d."], "values": {"filled_shells": {"La 5d": {"electrons_per_atom": 1.7, "centre_eV": -3.34, "lower_mark_eV": -5.7, "upper_mark_eV": -0.5}, "La 4f": {"electrons_per_atom": 0.2, "centre_eV": -2.91, "lower_mark_eV": -5.2, "upper_mark_eV": -0.3}, "Hf 5d": {"electrons_per_atom": 2.2, "centre_eV": -3.91, "lower_mark_eV": -5.7, "upper_mark_eV": -0.6}, "Zr 4d": {"electrons_per_atom": 2.3, "centre_eV": -3.6, "lower_mark_eV": -5.6, "upper_mark_eV": -0.6}, "N 2p": {"electrons_per_atom": 4.0, "centre_eV": -4.21, "lower_mark_eV": -5.7, "upper_mark_eV": -2.8}}, "states_at_the_fermi_level_per_eV_per_atom": 0.33, "mean_states_per_eV_per_atom_in_ranges_from_the_fermi_level": {"−1.5 to 0 eV": 0.22, "−0.3 to 0 eV": 0.2, "0 to 0.3 eV": 0.37, "0 to 1.5 eV": 0.36}, "shares_at_the_fermi_level_percent": {"Hf 5d": 32, "Zr 4d": 23, "La 5d": 16, "N 2p": 16, "La 4f": 6, "the rest": 6}, "states_at_the_fermi_level_per_eV_per_atom_of_its_element": {"La 5d": 0.32, "La 4f": 0.13, "Hf 5d": 0.63, "Zr 4d": 0.45, "N 2p": 0.1}}, "structure": {"cell": {"a": 5.808, "b": 3.391, "c": 8.73, "beta": 103.18}, "sites": [["La", "2e", 0.1505, 0.25, 0.194], ["Hf", "2e", 0.368, 0.25, 0.8527], ["Zr", "2e", 0.7319, 0.25, 0.4585], ["N", "2e", 0.0626, 0.25, 0.6543], ["N", "2e", 0.5355, 0.25, 0.6497], ["N", "2e", 0.7251, 0.25, 0.0147]], "relaxed_in": "r²SCAN", "starting_structure": "a calculated one from the Alexandria database"}, "ground_state": {"method": "r²SCAN", "program": "our DFT code", "energy_above_hull_meV_per_atom": 79, "magnetic_order": "none"}, "notes_on_the_results": {"notes": ["Within 1.5 eV of the Fermi level the density of states, per eV and atom and averaged over about 0.1 eV, is highest (0.47) at the upper end of that range. Unaveraged, it is under 0.002, as in a gap or a very light band, from about −1.93 to −1.48 eV."]}, "run_times": {"this_property": ["Our DFT code, r²SCAN single point with density of states (12 atoms, 308 k-points, 1,824-point k-mesh for the density of states): 77 s on 16 vCPUs (Intel Xeon)."]}}